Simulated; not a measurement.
{"formula": "Ag2Te2S5", "space_group": "Ima2", "property": "Bader charges", "method": {"name": "r²SCAN+rVV10, with Bader's analysis of the density", "program": "our DFT code", "known_error": "In our tests on over 100 crystals, our DFT code's and VASP's mean charges of an element differed by 0.01 e in the median, and by about 0.3 e at most, in perchlorates, where our DFT code's match a calculation with all the electrons."}, "notes": ["Sites are numbered by element in the order of the structure's list, and are given only where an element's atoms differ by 0.05 e or more.", "A Bader charge is not an oxidation state: in a salt it's usually smaller, and in an alloy it also counts how the atoms share the space.", "Our own script averages the atoms' charges, and gives any maximum of the density on a bond between two like atoms of a non-metal or metalloid to those atoms.", "The values leave out spin–orbit coupling.", "The remaining notes are on the crystal's structure and ground state.", "r²SCAN+rVV10 puts Cu's and Ag's filled d levels too high, so such a compound's gap is typically 0.6 to 1.1 eV too narrow, and can close."], "values": {"mean_charges_e": {"Ag": 0.45, "Te": 1.2, "S": -0.66}, "charges_of_unlike_sites_e": {"S1": -0.67, "S2": -0.69, "S3": -0.63}, "mean_basin_volumes_Å3": {"Ag": 22.0, "Te": 23.5, "S": 26.2}}, "structure": {"cell": {"a": 16.761, "b": 6.678, "c": 7.923}, "sites": [["Ag", "8c", 0.1334, 0.0619, 0], ["Te", "4a", 0, 0, 0.4914], ["Te", "4b", 0.25, 0.5546, 0.959], ["S", "4b", 0.25, 0.2397, 0.62], ["S", "8c", 0.0565, 0.2237, 0.3007], ["S", "8c", 0.1406, 0.7147, 0.1009]], "relaxed_in": "r²SCAN+rVV10", "starting_structure": "a calculated one from the Alexandria database"}, "ground_state": {"method": "r²SCAN+rVV10", "program": "our DFT code", "energy_above_hull_meV_per_atom": 60, "magnetic_order": "none"}, "run_times": {"this_property": ["Our DFT code, r²SCAN+rVV10 single point with Bader charges (18 atoms, 96 k-points): 18 s on 16 vCPUs (AMD EPYC)."]}}